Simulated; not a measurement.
{"formula": "Ba6IrPt2", "space_group": "R-3", "property": "optical response and colour of a metal", "method": {"name": "r²SCAN", "program": "dft", "known_error": "In our tests on 21 metals, its reflectance near 633 nm missed the measured one by 4 percentage points in the median, but by 19 to 28 in copper, TiN and AuAl₂, and in an earlier test by 38 in VN."}, "notes": ["The spectrum is that of independent particles, without local fields or spin–orbit coupling. The free electrons' damping isn't calculated, but taken as 0.1 eV. The transitions between bands are smeared by 0.1 eV, and their lifetimes, which would smooth peaks and dips, are left out.", "A reflectance is a flat surface's at normal incidence, and the colour is that of its mirror reflection in daylight. They and ε are means over polarisations. The film is free-standing and has that mean ε, and the sunlight is AM1.5G. The sphere is far smaller than the wavelength, and a value for a range is a mean over photon energy. The dip is the lowest clear local minimum from 390 to 750 nm, and its place is only rough.", "The lowest plasmon is taken as the first energy at which ε₁ rises through zero with an ε₂ under 2, or under 5 if that zero is sharp. The strongest peak of energy loss can lie far higher."], "values": {"unscreened_plasma_energy_of_free_electrons_eV": 1.86, "least_unscreened_plasma_energy_over_polarisations_eV": 1.74, "polarisation_of_plasmon_and_onset": "along c", "lowest_plasmon_eV": 6.51, "interband_onset_eV": null, "reflectance_percent": {"450 nm": 28, "550 nm": 36, "633 nm": 42, "650 nm": 43}, "permittivity_at_633_nm": {"ε1": 0.22, "ε2": 9.6}, "dip_in_reflectance": {"wavelength_nm": 470, "reflectance_percent": 26}, "interband_ε2": {"0.5 eV": 35, "0.75 eV": 19, "1 eV": 17, "1.25 eV": 9.8, "1.5 eV": 12, "2 eV": 9.2, "3 eV": 7.7, "5 eV": 3.1}, "colour_CIELAB": {"L*": 67, "a*": 2, "b*": 11, "C*": 11}, "sunlight_absorbed_by_an_opaque_piece_percent": 59, "daylight_through_a_10_nm_film_percent": 48, "width_of_hyperbolic_range_eV": 0.0, "absorption_of_a_small_sphere_in_water_um2_per_um3": {"400 to 700 nm": 24, "700 to 1350 nm": 9.8}, "mean_interband_ε2_from_800_to_2500_nm": 16}, "structure": {"cell": {"a": 7.862, "c": 22.433}, "sites": [["Ba", "18f", 0.0107, 0.3123, 0.9152], ["Ir", "3a", 0, 0, 0], ["Pt", "6c", 0, 0, 0.1753]], "relaxed_in": "r²SCAN", "starting_structure": "a calculated one from the Alexandria database"}, "ground_state": {"method": "r²SCAN", "program": "dft", "energy_above_hull_meV_per_atom": 60, "magnetic_order": "none"}, "notes_on_the_results": {"notes": ["The free electrons' plasma energy is 1.86 eV (1.7 across c and 2.1 along c). The plasmon is given for light polarised along c, where the crystal conducts best. That polarisation's ε₁ first rises through zero at 0.79 eV, but with an ε₂ of 16 that is too damped to count as a plasmon. The lowest zero that is sharp, or has little loss, is the plasmon at 6.51 eV. By axis, the lowest plasmons are: 6.83 eV (a zero at 0.21 eV is too damped) across c and 6.51 eV (a zero at 0.79 eV is too damped) along c.", "Up to 8 eV, the mean ε₂ of the transitions between bands has local peaks of 7.8 at 3.0 eV and 6.7 at 4.2 eV. For light polarised along c, the ε₂ of the transitions between bands is already over 1 at 0.3 eV, the lowest energy that is looked at, so no onset is given. A clear window, in which it stays under 1 just above the plasmon, is looked for only where the plasmon lies under 5 eV.", "At 633 nm, by axis, ε is 1.5 + 9.7i across c and −2.3 + 9.4i along c. Depending on the polarisation, it reflects 39% across c and 47% along c, a contrast of 8 points.", "Between 0.5 and 5 eV, a small sphere of it in water absorbs with its most prominent peak at 4.89 eV, where its cross-section for each volume is 126 μm² per μm³ and ε is −2.1 + 3.2i for the polarisation that absorbs most. The sphere's plasmon needs ε₁ near −3.5 and a small ε₂.", "From 1.67 eV to 2.42 eV, ε₁ is negative for one polarisation and positive for another, and that is the widest of several such stretches. But to count as hyperbolic it has to be larger in size than ε₂ in both, and no such range is 0.05 eV wide. Within that stretch it comes nearest at 1.82 eV, where ε is 3.1 + 10i across c and −4.1 + 13i along c."]}, "run_times": {"this_property": ["r²SCAN single point with independent-particle optics (9 atoms, 196 k-points, 206 bands, k·p interpolation between the k-points): 2.8 min on 4 vCPUs (Intel Xeon)."]}}